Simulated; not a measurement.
{"formula": "Y5Al3C4", "space_group": "P4/mbm", "property": "surface energy and work function", "of": {"face": "(2 1 0)", "terminations": ["Y, with Y at 0.18 Å and YAlC2 at 0.63 Å beneath it as cut", "YC, with Al at 0.63 Å beneath it as cut"]}, "method": {"name": "r²SCAN on a slab", "program": "dft", "known_error": "In our r²SCAN tests, work functions were 0.2 eV too low on average and up to 0.7 (37 faces of 16 crystals), and five elements' mean surface energies within 21% of measurement; compounds' are untested."}, "notes": ["The surface stress is rough: in our test on one face of a metal, it went from 0.8 to 1.9 N/m with the mesh and the thickness.", "The cut breaks 16.3 Y–Y (3.40 to 3.62 Å), 11.7 Y–C (2.44 to 2.70 Å), 5.8 Y–Al (3.10 to 3.15 Å) and 1.2 Al–C (2.06 Å) bonds per nm², for the two new faces together.", "The slab's two sides differ, so its energy and stress are their means, and any pair of numbers is in the order of the terminations.", "The slab is bare and stoichiometric. A learned potential (PET-OMat) chose its cut and starting positions, from which r²SCAN relaxed it, with its middle held. A reconstruction may have been missed, and no other thickness was tried."], "caution": "Some of these results are doubtful; see the notes after them.", "structure": {"cell": {"a": 10.904, "c": 3.514}, "sites": [["Y", "2c", 0, 0.5, 0.5], ["Y", "8i", 0.0504, 0.2293, 0], ["Al", "2b", 0, 0, 0.5], ["Al", "4h", 0.2043, 0.7043, 0.5], ["C", "4g", 0.1329, 0.6329, 0], ["C", "4h", 0.3378, 0.8378, 0.5]], "relaxed_in": "r²SCAN", "starting_structure": "a calculated one from the Materials Project", "slab": {"atoms": 72, "thickness_A": 14.6, "surface_cell": {"a": 3.51, "b": 24.38, "gamma": 90.0}}}, "values": {"mean_surface_energy_J_per_m2": 1.57, "work_function_eV": [2.9, 3.13], "mean_tensile_surface_stress_averaged_over_directions_N_per_m": 1.0, "outer_atoms_move_out_from_slab_middle_A": [{"Y": -0.07}, {"Y": -0.12, "C": -2.12}]}, "ground_state": {"method": "r²SCAN", "program": "dft", "energy_above_hull_meV_per_atom": 10, "magnetic_order": "none"}, "notes_on_the_results": {"notes": ["Relaxing forms new Al–C bonds of 2.01 Å in place of severed ones.", "It moves C atoms by up to 2.3 Å, so the values are of a face that has rearranged, and may no longer end as it was cut.", "Another cut of this face gives 1.51 J/m², as the mean of its two sides."]}, "run_times": {"this_property": ["The learned potential PET-OMat, first guess at the structure, which DFT may not use (24 atoms): 11 s on 4 vCPUs (AMD EPYC).", "The learned potential PET-OMat, screening and relaxations of candidate slabs, 4 runs: from 42 s (at most 112 atoms, 1 face) to 3.6 min (at most 112 atoms, 7 faces) on 16 vCPUs, summing to 7.0 min.", "r²SCAN relaxation in a fixed cell, 6 runs (cell with vacuum): from 45 s (24 atoms, 44 k-points, 6 steps) to 5.5 min (72 atoms, 22 k-points, 8 steps) on 16 vCPUs (AMD EPYC), summing to 13 min.", "r²SCAN single point, 9 runs: from 17 s (24 atoms, 480 k-points) to 3.6 min (72 atoms, 48 k-points, cell with vacuum) on 16 vCPUs (AMD EPYC), summing to 11 min.", "Together these used 8.5 vCPU-hours.", "These runs were for 6 cuts of its faces together."]}}